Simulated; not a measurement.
{"material": "amorphous B₅₆H₄₄ at 1.771 g/cm³", "family": "covalent amorphous films", "design": {"base": "B", "second": "H", "second_percent": 44, "third": null, "third_percent": 0, "fourth": null, "fourth_percent": 0, "packing": 96}, "nominal_atomic_percent": {"B": 56.0, "H": 44.0}, "method": "One cell of this glass, which learned potentials quenched from the melt and DFT then relaxed. One cell's values scatter about the glass's. Springs hindered gas molecules from forming while it was hot, and where there is Si they also hinder any O from bonding to C or H. The density is an input. So fast a quench leaves far more dangling bonds than a real film has, and the composition may really crystallise or unmix. VASP then calculated the cells in r²SCAN+rVV10 at one k-point, without spin. A learned potential proposes how the ions follow a strain or a field, and directions in which it slides are pinned. That can leave one cell's modulus a fifth too high. The moduli are Voigt's averages, an upper bound. Neighbours are counted within 0.4 Å of the sum of their covalent radii but not across four-membered rings, and their means are over the atoms other than hydrogen. The mean bond length averages each kind of bond's median, and leaves out bonds to hydrogen. The formation energy is from the elements' crystals and molecules, with no correction. The electrons' responses are plain r²SCAN's. The spectrum is of independent electrons on a finer mesh, with the empty bands raised by HSE06's shift. The index is at 633 nm, from ε∞ in a finite field, with that spectrum's dispersion.", "check_against_measurements": {"summary": "Against measurements on deposited films, at their measured densities, this method's mean error, and its root-mean-square error in a change, were: Young's modulus 15% high and 31% (9 cases, and 4 with no value); index 31% high and 76% (10 cases, and 7 with no value); dielectric constant κ 4% low and 23% (13 cases, and 1 with no value). Over amorphous materials of all sorts, they were 1% high and 2% for 50 bond lengths, and 1% high and 13% for 53 coordination numbers. The index did no better than predicting no change. No formation energy or thermal conductivity was compared.", "properties": {"Young's modulus": {"bar": "missed, with an error in a change of 31%, against a bar of 22% and 143% for predicting no change", "least_change_taken_as_resolved": "37%"}, "dielectric constant κ": {"bar": "missed, with an error in a change of 23%, against a bar of 15% and 40% for predicting no change", "least_change_taken_as_resolved": "27%"}, "mean bond length": {"bar": "missed, with an error in a change of 2.7% among films, against a bar of 2% and 22% for predicting no change", "least_change_taken_as_resolved": "4%"}, "mean coordination number": {"bar": "missed, with an error in a change of 13% (15% among films), against a bar of 10% and 69% for predicting no change", "least_change_taken_as_resolved": "17%"}}, "failed": {"refractive index": "an error in a change of 76%, against a bar of 3.5% and 18% for predicting no change"}}, "atoms_in_the_cell": {"B": 80, "H": 64}, "density_g_per_cm3": 1.771, "youngs_modulus_gpa": 147.107, "mean_coordination": 6.262, "mean_bond_length_angstrom": 1.765, "formation_energy_ev_per_atom": 0.061, "pressure_gpa": 13.964, "bulk_modulus_gpa": 110.384, "shear_modulus_gpa": 57.559, "hse06_gap_between_levels_at_gamma_ev": 0.598, "failures": ["It gave no response to a field. Its ε∞ was very uneven or far too large, as a level in the gap can make it, and is left out."], "structure_from_the_learned_potential": {"cubic_cell_side_angstrom": 9.551, "positions_angstrom": {"B": [[5.954, 8.094, 3.387], [4.314, 8.153, 7.526], [3.448, 2.274, 8.955], [7.454, 2.166, 3.775], [3.809, 0.396, 1.601], [1.291, 5.005, 5.549], [2.677, 1.109, 7.845], [1.687, 6.647, 5.075], [6.524, 5.976, 7.573], [2.347, 7.067, 3.575], [8.52, 7.87, 4.655], [7.79, 8.381, 6.197], [7.352, 7.127, 3.618], [2.568, 5.843, 2.371], [5.884, 0.448, 8.981], [7.168, 8.005, 2.203], [3.673, 7.527, 8.932], [8.634, 1.197, 4.771], [2.152, 0.238, 0.932], [3.16, 4.527, 1.447], [9.322, 6.52, 7.82], [4.327, 5.528, 2.18], [6.556, 7.964, 4.997], [5.239, 9.394, 0.864], [6.052, 1.255, 3.496], [7.478, 6.67, 0.521], [7.205, 3.932, 9.396], [4.717, 1.461, 0.337], [8.989, 4.111, 9.535], [5.662, 9.444, 4.496], [4.576, 3.798, 5.028], [4.202, 2.931, 3.565], [4.643, 1.358, 8.017], [6.923, 4.259, 7.692], [3.787, 8.398, 0.861], [8.748, 1.341, 3.005], [8.168, 9.464, 2.061], [8.682, 7.979, 2.9], [0.132, 3.684, 7.89], [6.719, 1.263, 5.145], [3.807, 0.118, 7.07], [7.209, 1.375, 2.278], [3.321, 7.01, 4.974], [6.643, 7.18, 8.728], [8.337, 7.516, 8.916], [6.396, 5.47, 9.262], [0.885, 4.014, 4.069], [8.145, 3.148, 8.299], [9.142, 9.222, 5.544], [7.925, 5.532, 6.658], [3.113, 2.982, 2.177], [1.228, 5.666, 3.656], [3.093, 1.792, 1.017], [5.372, 8.286, 8.936], [2.645, 8.569, 7.842], [3.289, 2.719, 5.039], [6.239, 9.468, 2.239], [4.204, 5.498, 5.143], [9.117, 6.053, 0.18], [7.917, 0.533, 6.285], [7.767, 5.083, 0.9], [7.726, 7.193, 7.362], [4.573, 3.879, 2.186], [4.017, 6.406, 3.566], [1.793, 4.179, 2.541], [2.758, 5.866, 6.111], [0.12, 5.027, 6.842], [2.277, 8.289, 9.523], [8.402, 3.862, 6.779], [2.15, 2.745, 3.67], [1.556, 0.081, 8.793], [5.397, 9.429, 7.447], [1.743, 3.298, 5.304], [4.97, 4.791, 3.632], [1.913, 1.628, 9.375], [2.884, 0.955, 6.008], [9.275, 9.373, 3.777], [0.601, 5.163, 8.54], [6.405, 9.367, 6.118], [3.128, 4.157, 6.017]], "H": [[2.091, 8.12, 3.129], [0.046, 1.93, 2.454], [0.375, 6.377, 0.965], [7.364, 5.96, 3.615], [1.727, 5.295, 8.851], [1.368, 0.095, 1.797], [3.814, 7.66, 1.745], [2.993, 4.624, 0.3], [2.048, 1.632, 6.834], [0.186, 5.95, 3.203], [5.958, 3.736, 7.272], [3.772, 0.334, 2.778], [5.273, 5.248, 9.511], [5.541, 3.532, 1.654], [1.498, 7.489, 0.316], [5.091, 2.252, 7.381], [7.128, 2.034, 1.325], [2.797, 6.133, 7.243], [1.915, 8.146, 7.025], [7.442, 3.339, 3.858], [9.303, 3.761, 3.951], [3.712, 8.055, 5.289], [9.101, 6.899, 4.945], [3.841, 1.732, 5.641], [1.705, 1.677, 3.448], [0.631, 9.171, 6.072], [8.754, 8.582, 9.141], [3.581, 3.41, 8.725], [6.569, 3.115, 0.363], [8.246, 3.278, 5.789], [9.486, 3.465, 0.832], [5.159, 5.798, 5.745], [6.687, 7.235, 1.356], [2.151, 0.465, 5.237], [8.736, 9.52, 1.03], [3.648, 6.352, 8.994], [3.33, 3.931, 7.156], [7.015, 0.761, 9.033], [4.935, 1.858, 3.354], [9.549, 7.446, 2.34], [0.587, 7.296, 7.455], [4.589, 7.312, 6.793], [5.93, 7.1, 5.486], [0.889, 3.964, 1.816], [7.681, 5.609, 5.502], [0.956, 2.261, 0.015], [4.489, 9.468, 4.632], [5.434, 2.301, 0.695], [9.415, 1.976, 5.174], [1.073, 7.482, 5.583], [0.948, 2.869, 7.772], [0.427, 9.545, 8.479], [6.137, 4.899, 3.704], [0.892, 9.367, 3.58], [5.548, 3.521, 5.602], [1.053, 2.602, 5.928], [5.478, 5.975, 7.083], [2.119, 6.493, 1.493], [5.032, 6.142, 1.495], [7.996, 2.007, 8.479], [7.658, 4.81, 2.046], [8.176, 1.085, 7.273], [4.866, 7.47, 3.235], [6.205, 2.126, 5.762]]}}, "structure_relaxed_by_dft": {"cubic_cell_side_angstrom": 9.551, "positions_angstrom": {"B": [[5.937, 8.066, 3.362], [4.283, 8.077, 7.57], [3.509, 2.269, 8.915], [7.45, 2.19, 3.847], [3.903, 0.441, 1.626], [1.295, 4.986, 5.551], [2.688, 1.066, 7.849], [1.65, 6.65, 5.123], [6.57, 5.658, 7.726], [2.274, 7.07, 3.624], [8.513, 7.871, 4.62], [7.764, 8.325, 6.176], [7.37, 7.135, 3.549], [2.533, 5.925, 2.342], [5.923, 0.371, 8.99], [7.165, 8.069, 2.165], [3.671, 7.568, 9.044], [8.695, 1.201, 4.768], [2.184, 0.199, 0.964], [3.128, 4.583, 1.448], [9.296, 6.492, 7.83], [4.296, 5.583, 2.192], [6.537, 7.93, 4.97], [5.184, 9.312, 0.818], [6.042, 1.331, 3.503], [7.446, 6.642, 0.616], [7.166, 4.131, 9.097], [4.773, 1.498, 0.292], [8.961, 4.157, 9.529], [5.623, 9.427, 4.402], [4.62, 3.855, 5.012], [4.172, 3.01, 3.556], [4.671, 1.307, 8.014], [7.048, 4.005, 7.344], [3.564, 8.491, 0.978], [8.737, 1.411, 3.044], [8.198, 9.544, 2.086], [8.688, 8.023, 2.857], [0.293, 3.699, 7.931], [6.612, 1.249, 5.152], [3.814, 0.062, 7.058], [7.21, 1.467, 2.28], [3.296, 7.01, 5.01], [6.618, 7.111, 8.726], [8.321, 7.421, 8.942], [6.29, 5.534, 9.488], [0.929, 4.02, 4.075], [8.23, 3.093, 8.288], [9.105, 9.225, 5.539], [7.967, 5.441, 6.594], [3.13, 3.038, 2.169], [1.187, 5.679, 3.63], [3.18, 1.852, 1.008], [5.39, 8.249, 8.875], [2.636, 8.604, 7.848], [3.342, 2.758, 5.076], [6.185, 9.538, 2.314], [4.197, 5.511, 5.217], [9.088, 5.994, 0.275], [7.865, 0.549, 6.236], [7.671, 4.998, 0.937], [7.711, 7.09, 7.37], [4.584, 3.943, 2.162], [3.934, 6.413, 3.585], [1.77, 4.202, 2.526], [2.718, 5.853, 6.148], [0.166, 5.047, 6.888], [2.184, 8.291, 9.525], [8.574, 3.744, 6.715], [2.189, 2.751, 3.658], [1.501, 0.117, 8.78], [5.406, 9.374, 7.419], [1.784, 3.303, 5.304], [4.947, 4.878, 3.633], [1.967, 1.627, 9.388], [2.917, 0.977, 5.995], [9.287, 9.396, 3.734], [0.597, 5.193, 8.602], [6.385, 9.334, 6.064], [3.195, 4.177, 6.053]], "H": [[2.041, 8.128, 3.18], [0.04, 2.011, 2.498], [0.312, 6.273, 1.101], [7.417, 5.97, 3.477], [1.697, 5.403, 8.961], [1.396, 0.18, 1.839], [3.593, 7.81, 1.901], [2.989, 4.648, 0.292], [2.089, 1.624, 6.826], [0.15, 5.947, 3.147], [6.106, 3.433, 6.995], [3.796, 0.513, 2.804], [5.166, 5.272, 0.065], [5.578, 3.602, 1.659], [1.361, 7.497, 0.225], [5.087, 2.219, 7.386], [7.168, 2.141, 1.324], [2.73, 6.123, 7.291], [1.902, 8.198, 7.009], [7.396, 3.363, 3.994], [9.349, 3.735, 3.965], [3.773, 8.022, 5.343], [9.1, 6.876, 4.847], [3.914, 1.76, 5.66], [1.775, 1.664, 3.461], [0.613, 9.199, 6.043], [8.724, 8.489, 9.205], [3.632, 3.41, 8.698], [6.43, 3.168, 9.351], [8.611, 3.149, 5.724], [9.306, 3.412, 0.828], [5.149, 5.81, 5.832], [6.633, 7.393, 1.271], [2.221, 0.489, 5.184], [8.752, 0.069, 1.041], [3.633, 6.393, 9.143], [3.412, 3.916, 7.174], [7.056, 0.688, 9.076], [4.914, 1.926, 3.384], [0.017, 7.526, 2.274], [0.563, 7.284, 7.469], [4.546, 7.183, 6.888], [5.895, 7.052, 5.414], [0.874, 3.992, 1.794], [7.703, 5.597, 5.452], [0.998, 2.241, 0.106], [4.441, 9.459, 4.496], [5.56, 2.308, 0.637], [0.026, 1.895, 5.084], [1.011, 7.456, 5.662], [1.114, 2.869, 7.875], [0.368, 0.058, 8.461], [6.101, 5.035, 3.729], [0.902, 9.399, 3.579], [5.66, 3.581, 5.436], [1.12, 2.612, 5.97], [5.468, 5.533, 7.323], [2.114, 6.565, 1.454], [4.963, 6.296, 1.557], [8.281, 1.974, 8.655], [7.569, 4.525, 2.013], [8.077, 1.144, 7.215], [4.822, 7.503, 3.232], [5.971, 2.026, 5.753]]}}, "run_times": ["melt and quenches on learned NEPs in LAMMPS, and an anneal on PET-MAD-S 1.6, 6 runs (144 to 146 atoms): 5,382 to 9,345 s each on 4 vCPUs (AMD EPYC, Intel Xeon).", "r²SCAN+rVV10 relaxation in VASP, 3 runs (144 to 146 atoms): 457 to 655 s each on 16 vCPUs (AMD EPYC, Intel Xeon).", "r²SCAN response to a field in VASP, with no result: 32 s on 16 vCPUs (Intel Xeon).", "r²SCAN+rVV10 elastic constants in VASP, 3 runs (144 to 146 atoms): 489 to 1,118 s each on 16 vCPUs (AMD EPYC).", "HSE06 levels in VASP, 2 runs (144 to 146 atoms): 32 to 58 s each on 16 vCPUs (AMD EPYC).", "r²SCAN optical spectrum in VASP, 2 runs (144 to 146 atoms): 157 to 251 s each on 16 vCPUs (AMD EPYC, Intel Xeon).", "r²SCAN response to a field in VASP (144 atoms): 968 s on 16 vCPUs (AMD EPYC).", "r²SCAN+rVV10 force constants in VASP (144 atoms): 712 s on 16 vCPUs (AMD EPYC)."]}